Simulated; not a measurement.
{"formula": "LiNi2Sn", "space_group": "Fm-3m", "property": "phonon-limited electrical resistivity", "method": {"name": "Harmonic phonons and their coupling to the electrons by linear response in PBEsol, with spin–orbit coupling, and then the Boltzmann equation, whose result our own script scales to the converged plasma energy", "program": "dft", "known_error": "In our tests on 16 heavy metals it gave 0.6 to 1.3 times the measured resistivities, and typically 0.85 times."}, "notes": ["The mesh of phonons stands for a supercell 17 Å wide. The electrons' smearing of 0.4 eV, with which the phonons were calculated, can hide a weak charge-density wave. For the sums over the Fermi surface, the phonons and their coupling were interpolated onto a much denser mesh.", "The wire is a square one along an edge of the cubic cell, whose walls scatter every electron diffusely. Wires in other directions may differ: in our two tests on cubic metals, they gave up to 7% more in NiAl, and about twice as much in ReO₃.", "Spin fluctuations are left out, and if they are strong here they would add to the resistivity.", "In our tests on 19 superconductors, which were without spin–orbit coupling, λ in PBEsol missed the value inferred from experiment by a factor of 1.4 on average.", "It's in PBEsol since we don't run r²SCAN's linear response with spin–orbit coupling."], "caution": "Some of these results are doubtful; see the notes after them.", "structure": {"cell": {"a": 5.942}, "sites": [["Li", "4a", 0, 0, 0], ["Ni", "8c", 0.25, 0.25, 0.25], ["Sn", "4b", 0.5, 0.5, 0.5]], "relaxed_in": "r²SCAN", "starting_structure": "a measured one from the Crystallography Open Database"}, "values": {"resistivity_300K_microohm_cm": 8.9, "resistivity_rise_300K_percent_per_K": 0.35, "resistivity_77K_microohm_cm": 1.7, "resistivity_of_8nm_wire_along_best_of_three_axes_300K_microohm_cm": 20, "current_weighted_mean_free_path_300K_nm": 11, "drude_lifetime_300K_fs": 13, "electronic_thermal_conductivity_by_wiedemann_franz_300K_W_per_m_K": 82, "plasma_energy_eV": 6.4, "root_mean_square_fermi_speed_1e6_m_per_s": 0.59, "states_of_both_spins_at_fermi_level_per_eV_per_atom": 0.58, "electron_phonon_coupling_lambda": 0.33, "transport_electron_phonon_coupling": 0.36, "phonon_energy_below_which_half_of_the_transport_coupling_lies_meV": 9.4, "phonon_energy_below_which_half_of_the_resistivity_at_77K_lies_meV": 7.1}, "ground_state": {"method": "r²SCAN", "program": "dft", "energy_above_hull_meV_per_atom": 20, "magnetic_order": "none"}, "notes_on_the_results": {"notes": ["The values aren't for the structure given, but for the one to which it relaxes again in PBEsol without spin–orbit coupling, where its volume is 1.3% smaller.", "In μΩ cm, the resistivity is 1207 times the transport coupling, λ_tr, over the square of the plasma energy in eV, times 0.97 for how fully 300 K excites the phonons, and times 0.87 for the rest: the current favours the states that scatter least, and the bands change within kT of the Fermi level. The rise with temperature and the value at 77 K are by Ziman's formula, which at 77 K lay 10 to 80% above the full Boltzmann equation in our tests.", "The mean free path isn't scaled to the converged plasma energy, and its convergence with the mesh for the Fermi surface wasn't checked. With an eighth of the points on the mesh for the Fermi surface, the resistivity comes out 4% higher, and the wire's differs by 3%. The full mesh's density of states is within 3% of the converged one. There were 2 runs, in which the phonons' mesh, the k-points and the Fermi surface's mesh stood for supercells of the following widths. At 13, 38 and 100 Å, the softest phonons depended much on their interpolation, and λ was 0.34. The run at 17, 33 and 117 Å gave this result. Plainly interpolated, some phonons would be imaginary, and only their correction on a finer mesh of k-points makes them real, so λ is rougher than usual."]}, "run_times": {"this_property": ["PBEsol single point (4 atoms, 6×6×6 k-mesh): 3 s on 4 vCPUs (Intel Xeon).", "PBEsol relaxation, 2 runs (4 atoms): 7 s (9×9×9 k-mesh, 6 steps) and 11 s (16×16×16 k-mesh, 4 steps) on 4 vCPUs (Intel Xeon).", "PBEsol+SOC DFPT electron–phonon coupling with its ground state, Boltzmann resistivity and Eliashberg equations, 2 runs (4 atoms): 7.1 min (9×9×9 k-mesh, 3×3×3 q-mesh, 24×24×24 fine k- and q-mesh) and 15 min (8×8×8 k-mesh, 4×4×4 q-mesh, 28×28×28 fine k- and q-mesh) on 60 vCPUs (AMD EPYC).", "Together these used 22 vCPU-hours."]}}